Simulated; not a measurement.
{"formula": "Y3Sn2", "space_group": "P4/mbm", "property": "magnetic moments under pressure", "method": {"name": "r²SCAN, from cells of slightly less and more volume with the shape and atoms relaxed, at 0 K", "program": "dft", "known_error": "In our tests of r²SCAN on three strongly magnetic metals, the net moment's fall with pressure was within 12% of the measured one in two of them, but three times too small in YFe₂, and in 29 crystals whose d ln m/d ln V was 1 or more, another meta-GGA found no magnetic order in half, and typically differed by a factor of two in the rest."}, "notes": ["The values leave out spin–orbit coupling."], "caution": "Some of these results are doubtful; see the notes after them.", "structure": {"cell": {"a": 8.036, "c": 4.421}, "sites": [["Y", "2a", 0, 0, 0], ["Y", "4h", 0.1692, 0.6692, 0.5], ["Sn", "4g", 0.3677, 0.8677, 0]], "relaxed_in": "r²SCAN", "starting_structure": "a calculated one from the Alexandria database"}, "values": {"log_moment_slope_with_log_volume": 0.02, "hydrostatic_bulk_modulus_GPa": 65.7}, "ground_state": {"method": "r²SCAN", "program": "dft", "energy_above_hull_meV_per_atom": 79, "magnetic_order": "antiferromagnetic"}, "notes_on_the_results": {"notes": ["With 2% less and more volume (steps of 0.02 in ln V), and the shape and atoms relaxed, in the same magnetic order, the pressure changes by +1.37 and −1.26 GPa, which is a bulk modulus of 65.7 GPa. Each 1% of volume changes a by 0.30% and c by 0.41%.", "The integral of the spin density's size, which is 0.14 μB per atom, changes by −0.05% when squeezed and by +0.02% when stretched, so d ln m/d ln V is 0.02.", "Its elastic constants didn't settle whether the structure is mechanically stable, and these results are for it with its symmetry kept.", "The remaining notes are on the crystal's structure and ground state.", "Only some starts reach its moments, and DFT often gives such a metal moments that the real one lacks, so this one's may not be real."]}, "run_times": {"this_property": ["r²SCAN relaxation in a fixed cell, 8 runs (10 atoms, 300 k-points, spin-polarised): from 62 s (2 steps) to 3.1 min (3 steps) on 16 vCPUs, summing to 18 min."]}}